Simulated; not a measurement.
{"what": "Modifying a surface, as before an etch: OH replaced by F, on a rearranged form of hydroxylated hexagonal La₂O₃(0001), with OH", "coverage": "3 exchanges in the cell, which is 2.5 per nm², or 1/3 for each (1×1) cell of the unreconstructed face", "series": "The coverage changes, through 1, 3, 6, 9 and 12 in the cell.", "method": "Plane-wave PAW DFT in our DFT code, with a smooth cutoff centred on 570 eV, a Γ-centred 2×2 mesh, a dipole correction, and Gaussian smearing of 0.02 eV, extrapolated to zero. Slabs and gases were relaxed in r²SCAN+rVV10. RPBE, rev-vdW-DF2 and HSE06 are single points on the r²SCAN+rVV10 structures and lattice, and of those only rev-vdW-DF2 has dispersion. The cell keeps the untreated lattice, so a modified layer can be strained. Energies have no zero-point, thermal or spin–orbit terms, and none is a barrier. Each slab's energy had a search for lower electronic states, spin-polarised ones included (a lighter one in HSE06). Each gas is the lowest of a few shapes, in each functional's own lowest spin, which needn't be the measured ground state.", "starting_surface": "La₃₆H₁₂O₆₀, over 120.3 Å². The slab was cut from the bulk crystal, with 2 layers of five planes, of which the lowest is held. Water was split on it, at places that were sought with the learned potential PET-MAD and ranked in r²SCAN+rVV10. Its top layer is an oxyhydroxide, with one OH in twelve buried. Its back is bare and relaxed. The ending has many forms. This is the lowest that a search found in this cell, and an adsorbate may bring about a lower one. All that, and any count in its name, describes the surface as it was first made. A further search with nothing added, on learned potentials and then in DFT, found a rearranged form, which is the start here. Its energy against the first, in eV a cell, is -0.18 in r²SCAN+rVV10, +0.01 in RPBE and -0.14 in rev-vdW-DF2. Back bonds broken: none. New ones: none. A real surface needn't have this form.", "search": "Basin hopping with short anneals, on the learned potentials PET-MAD-XS and PET-MAD-S (1.6), which have no spin, tried 5,734 structures, with the added atoms on the surface, in its bonds and beneath it. The lowest from a search that began on the surface as it was first made was a start and a candidate too. The lowest structures with other added elements were also tried here, first on a learned potential. The surface's own atoms could move, but none was added or lost beyond the exchange, which fixes only the net composition. A structure didn't count if a molecule had come off (but for a hydride that hydrogen bonds hold), if two like added atoms had bonded, if one lay among the held atoms, or if it stood over 6 Å above the starting top. DFT calculated 18 of them and relaxed 17, with PET-MAD-S choosing the optimiser's steps. The lowest in this cell needn't be the real surface's form, nor one that it can reach.", "known_errors": "This surface's values haven't been checked against measurements. On elemental metals, r²SCAN+rVV10 overbound 14 measured adatoms by a mean 12% of their bonds (0.41 eV), and RPBE erred by 5%. Against nine measured enthalpies of reactions among main-group gases, the bare electronic energies were off by a mean 2% (0.16 eV) in r²SCAN+rVV10, 8% in RPBE, 5% in rev-vdW-DF2 and 2% in HSE06. Against four of tungsten's fluorides, which also lack spin–orbit coupling, r²SCAN+rVV10 overbound by a mean 7% (0.9 eV). Removal energies haven't been checked against measurements, and aren't etch rates. They can jump by several eV between coverages, with how well the hole heals. Of about 1,600 whose remaining atoms another calculation also reached, a fifth were over 10% lower with the rest in its lowest known form. RPBE's removal energies can be far below the others'. In one test each on Si, TiN and HfO₂, relaxing the slabs in RPBE at its own volume raised them by 1, 5 and 19% (up to 0.65 eV), which closed under a fifth of that difference. A second search, twice as hard and from another seed, ended over 0.05 eV a cell above or below the first in 3 of 78 plain overlayers, and in 33 of 76 rebuilt layers. Those 33 differed by a median 3% of the mean reaction energy (0.04 eV), and four by over 10%. On the same structures and one k-point, VASP differed from our DFT code by a mean 0.7% in both 173 reaction energies (0.01 eV) and 100 removal energies (0.03 eV).", "lowest_structure_in_r²SCAN+rVV10": "The added atoms lie on the surface, and break none of its back bonds. These changes count from a shifted, turned or mirrored copy of the starting surface, which is nearer to this structure.", "reaction_energies_eV (negative is downhill)": [{"reaction": "OH(surface) + HF(g) → F(surface) + H₂O(g)", "mean_from_the_starting_surface": {"r²SCAN+rVV10": -0.92, "RPBE": -0.94, "rev-vdW-DF2": -0.87, "HSE06": -0.93}, "methods_on_its_sign": "they agree", "mean_from_1_to_3_in_the_cell": {"r²SCAN+rVV10": -0.92, "RPBE": -0.92, "rev-vdW-DF2": -0.86, "HSE06": -0.92}}, {"reaction": "OH(surface) + 1/2 F₂(g) → F(surface) + 1/2 O₂(g) + 1/2 H₂(g)", "mean_from_the_starting_surface": {"r²SCAN+rVV10": -1.25, "RPBE": -1.28, "rev-vdW-DF2": -1.16, "HSE06": -1.22}, "methods_on_its_sign": "they agree"}], "taking_off_an_atom": {"about": "The energy to take one atom of the surface into the gas, alone or with ligands from within 5 Å. PET-MAD-S ranked up to 12 unlike atoms that have enough within that reach, mostly with only their own and the nearest others, and DFT relaxed what the easiest of those left behind. That had no further search, so each value is an upper bound on its reaction's energy in this cell. A lone atom was taken from a modified site. Bonds and moves are net changes, since a like atom can drop into the hole. Only these products were tried.", "from_this_surface": [{"leaves_as": "LaF₃(g)", "its_unpaired_electrons_in_r²SCAN+rVV10": 0, "energy_eV": {"r²SCAN+rVV10": 6.45, "RPBE": 3.54, "rev-vdW-DF2": 5.65, "HSE06": 5.18}, "methods_on_the_sign": "they agree", "bonds_cut": {"La–O": 7, "La–F": 8}, "net_bonds_gained_by_the_rest": {"La–O": 2}, "its_ligands": "It had 1 of its 3 ligands, and took 2 from other atoms.", "atoms_tried": 2, "largest_move_of_the_rest_Å": 2.95}]}, "the_modified_layer": {"about": "All in r²SCAN+rVV10, as means over each group. For the surface's own atoms, two numbers are the values before and after the modification. Bonds are judged by distance. A back bond joins two of the starting surface's atoms, other than H and terminal groups, and counts as broken once it's 25% longer or another atom has gone into it. ICOHP (more negative for a stronger covalent bond, and not a bond energy) and the bond order ICOBI come from our DFT code's own, still provisional projection, and compare only between bonds of the same elements. Bader's charges are left out where their basins are in doubt. Löwdin's depend on the projection, and show only trends. An H on an anion can lie near enough to La to count as bonded to it, here and in the removals, which is only a contact.", "added_atoms": [{"atoms": "3 F, bonded to 3 La", "height_over_those_Å": 0.64, "Bader_charge_e": -0.82, "Löwdin_charge_e": -0.46, "F–La": {"length_Å": 2.486, "range_Å": [2.41, 2.67], "ICOHP_eV": -2.69, "ICOBI": 0.3}}], "lowest_and_highest_added_atom_over_the_starting_top_Å": [-1.83, -1.7], "mean_distance_to_the_nearest_like_added_atom_Å": {"F": 3.65}, "the_surface's_atoms": [{"atoms": "5 La, bonded to 1 F of the added atoms", "rise_Å": 0.02, "Bader_charge_e": [2.14, 2.17], "change_of_Löwdin_charge_e": 0.03, "back_bonds_an_atom": {"before": 7.0, "kept": 6.0, "lost_in_the_exchange": 1.0}, "kept_back_bonds": {"to": "O", "length_Å": [2.529, 2.525], "ICOHP_eV": [-3.04, -3.05], "ICOBI": [0.431, 0.431]}}, {"atoms": "2 La, bonded to 2 F of the added atoms", "rise_Å": -0.04, "Bader_charge_e": [2.16, 2.18], "change_of_Löwdin_charge_e": 0.03, "back_bonds_an_atom": {"before": 7.5, "kept": 5.5, "lost_in_the_exchange": 2.0}, "kept_back_bonds": {"to": "O", "length_Å": [2.564, 2.549], "ICOHP_eV": [-2.84, -2.9], "ICOBI": [0.414, 0.425]}}], "broken_back_bonds_in_the_cell": 0}, "levels_eV": {"about": "The edges are the highest filled and lowest empty levels on the mesh, from the vacuum over the top face. The whole slab's are often states of its untreated back, so the upper half's take only levels with a third or more of their weight above about the starting slab's middle, and can jump by 1 eV or more as a level crosses that share. They are a thin slab's, which may be surface states, and aren't the bulk's ionisation energy or electron affinity.", "edges": {"r²SCAN+rVV10": {"before": {"whole_slab": [-4.64, -0.8], "upper_half": [-4.64, -0.8]}, "after": {"whole_slab": [-4.59, -0.65], "upper_half": [-4.59, -0.65]}}, "HSE06": {"before": {"whole_slab": [-5.26, -0.8], "upper_half": [-5.26, -0.8]}, "after": {"whole_slab": [-5.21, -0.69], "upper_half": [-5.21, -0.69]}}}, "rise_of_the_vacuum_level_over_the_held_atoms'_potential": {"r²SCAN+rVV10": -0.09, "RPBE": -0.08, "rev-vdW-DF2": -0.08, "HSE06": -0.09}}, "other_structures": {"others_that_r²SCAN+rVV10_relaxed_to_within_0.01_to_0.2_eV_a_cell": 7, "some_with_other_sites_or_bonds (which needn't be the next lowest)": [{"r²SCAN+rVV10_energy_above_this_one_eV_a_cell": 0.09, "added_atoms": "2 F bonded to 3 La; 1 F bonded to 2 La. Broken bonds of the surface's own: 0. New ones: 1."}, {"r²SCAN+rVV10_energy_above_this_one_eV_a_cell": 0.12, "added_atoms": "2 F bonded to 3 La; 1 F bonded to 2 La. Broken bonds of the surface's own: 1. New ones: 2."}]}, "structure": {"about": "Relaxed in r²SCAN+rVV10, in Cartesian Å, and without its 63 deepest atoms.", "cell": [[11.786, 0.0, 0.0], [-5.893, 10.207, 0.0], [0.0, 0.0, 32.0]], "added": ["F 4.37 2.59 12.59", "F -4.27 9.33 12.48", "F 4.26 9.28 12.46"], "others": ["H -2.03 3.60 14.27", "H 7.48 0.08 14.25", "H 2.08 3.71 14.23", "H 4.37 0.00 14.21", "H 0.02 6.89 14.20", "H 7.86 6.79 14.19", "H 3.90 6.83 14.19", "O -1.75 3.61 13.36", "O 1.67 9.97 13.35", "O 1.90 3.63 13.29", "O -1.68 10.11 13.27", "O 3.87 6.63 13.25", "O 7.91 6.63 13.24", "O 0.01 6.85 13.24", "O 7.57 2.48 12.42", "La 9.54 1.37 11.96", "La 2.28 1.38 11.96", "La 2.01 8.01 11.95", "La -2.01 8.00 11.94", "La 0.00 4.45 11.90", "La 8.12 4.61 11.85", "La 5.99 0.94 11.78", "La 3.68 4.74 11.75", "La 5.92 7.65 11.74", "O 0.06 1.91 11.43", "O 5.92 5.22 11.29", "O -1.65 5.87 11.11", "O 1.65 5.88 11.09", "O 0.00 8.74 11.05", "H 0.02 0.36 10.76", "H 5.90 3.69 10.66", "O 3.64 0.26 10.36", "O 2.41 3.22 10.36", "O 8.12 0.21 10.35", "O 9.53 3.23 10.27", "O -4.03 7.18 10.25", "O 4.05 7.09 10.24", "O 5.88 9.81 10.12", "O 5.85 2.90 10.07"]}, "run_times": ["r²SCAN+rVV10 relaxation of the starting surface in our DFT code, with other functionals' single points, 2 runs (108 atoms): 783 to 1,994 s each on 16 vCPUs (AMD EPYC, Intel Xeon).", "r²SCAN+rVV10 relaxations of a gas in our DFT code, with other functionals' single points, 6 runs (2 to 4 atoms): 29 to 1,851 s each on 8 vCPUs (AMD EPYC, Intel Xeon).", "r²SCAN+rVV10 relaxations with the treatment undone, in our DFT code (108 atoms): 1,415 s on 16 vCPUs (Intel Xeon).", "HSE06 single points in our DFT code, from r²SCAN+rVV10's states, 2 runs (105 to 108 atoms): 1,208 to 2,789 s each on 32 vCPUs (AMD EPYC 9755, Intel Xeon).", "basin hopping on the learned potentials PET-MAD-XS and PET-MAD-S (1.6), 3 runs (105 atoms): 1,130 to 1,396 s each on 16 vCPUs (AMD EPYC).", "r²SCAN+rVV10 relaxations of a coverage's candidates in our DFT code, with other functionals' single points (105 atoms): 8,847 s on 16 vCPUs (AMD EPYC 9755).", "relaxations with a learned potential, and not DFT, 3 runs (105 atoms): 2 to 3 s each on one shared H100.", "r²SCAN+rVV10 relaxations of the surfaces that products leave behind, in our DFT code, with other functionals' single points (101 atoms): 2,904 s on 16 vCPUs (AMD EPYC 9755)."]}